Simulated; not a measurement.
{"formula": "Zr3CuC", "space_group": "Cmcm", "property": "plasma frequency and Fermi velocity", "method": {"name": "r²SCAN", "program": "The DFT code and BoltzTraP2 26.3.1", "known_error": "In our tests on 28 metals, its plasma frequencies missed the measured ones by 13% in the median and were mostly too high, most of all in the magnets Fe and FeSn, at 1.7 and 2.6 times the measured."}, "notes": ["BoltzTraP2 interpolated the bands from 220 irreducible k-points. The sums over the Fermi surface are at 300 K, without spin–orbit coupling. The plasma frequency is Drude's, unscreened. All electrons are taken to have one mean free path λ, which isn't calculated. Correlations that make electrons heavier are left out."], "values": {"plasma_frequency_eV": 2.8, "rms_fermi_velocity_1e5_m_per_s": 3.29, "resistivity_times_mean_free_path_1e-16_ohm_m2": 21.3, "lowest_plasma_frequency_eV": 2.56, "highest_plasma_frequency_eV": 3.15, "resistivity_times_mean_free_path_along_best_axis_1e-16_ohm_m2": 17.3, "resistivity_times_mean_free_path_along_worst_axis_1e-16_ohm_m2": 24.8}, "structure": {"cell": {"a": 3.367, "b": 11.394, "c": 8.959}, "sites": [["Zr", "4c", 0, 0.0614, 0.25], ["Zr", "8f", 0, 0.3714, 0.0592], ["Cu", "4c", 0, 0.7506, 0.25], ["C", "4a", 0, 0, 0]], "relaxed_in": "r²SCAN", "starting_structure": "a calculated one from the Open Quantum Materials Database"}, "ground_state": {"method": "r²SCAN", "program": "dft", "energy_above_hull_meV_per_atom": 0, "magnetic_order": "none"}, "notes_on_the_results": {"notes": ["The plasma frequency is 3.15 eV along a, 2.67 along b and 2.56 along c, with a root mean square of 2.80. On their own k-mesh, these sums have 0.48 states per eV and atom at the Fermi level.", "The resistivity times λ is 17.3 × 10⁻¹⁶ Ω m² along a, 23.5 along b and 24.8 along c, with a harmonic mean of 21.3."]}, "run_times": {"this_property": ["r²SCAN single point with band energies, 3 runs (10 atoms, 288 k-points): from 9 s (bands at 88 k-points) to 21 s (bands at 320 k-points) on 16 vCPUs (AMD EPYC), summing to 46 s.", "BoltzTraP2, band interpolation and Boltzmann transport, 2 runs (10 atoms, 7 bands): 4 s (88 irreducible k-points) and 4 s (220 irreducible k-points) on 4 vCPUs (AMD EPYC).", "Together these used 13 vCPU-minutes."]}}